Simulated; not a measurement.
{"formula": "Cu7Ag", "space_group": "Fm-3m", "property": "Raman spectrum", "method": {"name": "harmonic modes at Γ, from force constants by perturbation theory in r²SCAN", "program": "The DFT code, with our own scripts for the modes and their symmetries", "known_error": "In our tests on 8 metals, half of 23 measured Raman lines were met within 2.1%, but three were 13 to 15% off."}, "notes": ["The k-points can move a metal's low modes far: in our tests a denser mesh raised one by half in one metal, and made a large imaginary one real in another."], "structure": {"cell": {"a": 7.315}, "sites": [["Cu", "4a", 0, 0, 0], ["Cu", "24d", 0, 0.25, 0.25], ["Ag", "4b", 0.5, 0.5, 0.5]], "relaxed_in": "r²SCAN", "starting_structure": "an ordered model of a disordered alloy, made by putting other elements into a structure from the Materials Project or the Crystallography Open Database and relaxing it with the learned potential PET-OMat"}, "values": {"lines_allowed_by_symmetry": 0, "strongest_line_cm-1": null, "strongest_line_percent_of_area": null, "strongest_line_efficiency_1e-9_per_cm_per_sr": 0, "total_efficiency_1e-9_per_cm_per_sr": 0, "lines": [], "optical_modes_by_where_symmetry_allows_them": {"infrared": "4T1u", "neither Raman nor infrared": "A2u + Eu + 2T2u"}}, "ground_state": {"method": "r²SCAN", "program": "dft", "energy_above_hull_meV_per_atom": 71, "magnetic_order": "none"}, "notes_on_the_results": {"notes": ["There is no first-order Raman line. Weaker scattering by pairs of phonons isn't calculated.", "A separate calculation of its harmonic spectrum, by frozen waves, found no imaginary mode at its own wavevectors.", "The remaining notes are on the crystal's structure and ground state.", "Another structure of this formula, one from OQMD in space group Pmmm, lies 20 meV per atom below the crystal."]}, "run_times": {"this_property": ["r²SCAN DFPT Γ-point phonons with their ground state (8 atoms, 1,024 k-points): 9.5 min on 16 vCPUs (AMD EPYC)."]}}